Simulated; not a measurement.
{"formula": "Cs4Ca3PuCl12", "space_group": "Im-3m", "property": "refractive index and optical absorption", "method": {"name": "r²SCAN+rVV10 by independent particles, moved to HSE06's gap, without excitons, local fields, phonons or spin–orbit coupling", "program": "dft", "known_error": "In our test on PbTe, whose gap spin–orbit coupling nearly closes, this method falsely made it a solar cell of 28% efficiency."}, "notes": ["Spin–orbit coupling, which is left out, splits a partly filled f shell, and may change the gap and this spectrum markedly.", "The onsets share the error of HSE06's gap. We have no test on such magnets, and in our tests on four magnetic dioxides of actinides HSE06 missed the measured gap by 0.3 eV on average.", "The remaining notes are on the crystal's structure and ground state.", "A partly filled 5f shell has several states in r²SCAN, and a calculation can end in one that is up to 0.1 eV per atom above the lowest, with another gap and another ranking of the magnetic orders. In our tests, r²SCAN put plutonium's dihalides, Pu₂Cl₅ and Pu₂Br₅ 50 to 150 meV per atom below mixtures of the metal and the trihalide. That is doubtful, since a study of the phase diagram of Pu and PuCl₃ found no lower chloride (Los Alamos report LADC-5728).", "r²SCAN puts the filled 5f levels of plutonium too high and the empty ones too low, so the real gap may be much wider than r²SCAN's, as it was by 1.5 to 2 eV in our tests of three dioxides.", "The ground state's two gaps alone don't show whether spin–orbit coupling has inverted the bands.", "With spin–orbit coupling a gap in r²SCAN+rVV10 is usually too narrow, unless the bands are inverted, so it needn't be nearer the real one than the gap without.", "r²SCAN+rVV10 can choose the wrong magnetic order, or give one to a crystal that really has none."], "caution": "Some of these results are doubtful; see the notes after them.", "values": {"refractive_index_at_long_wavelengths": 1.72, "electronic_permittivity": 2.95, "refractive_index_at_589_nm": 1.75, "abbe_number": null, "onset_of_direct_absorption_at_1_per_μm_eV": 1.77, "onset_above_band_gap_eV": 0.03, "onset_of_direct_absorption_at_10_per_μm_eV": 7.55, "direct_absorption_at_589_nm_per_μm": 3.5, "efficiency_of_an_ideal_solar_cell_0.5_μm_thick_by_direct_absorption_percent": 26.1}, "structure": {"cell": {"a": 10.848}, "sites": [["Cs", "8c", 0.25, 0.25, 0.25], ["Ca", "6b", 0, 0.5, 0.5], ["Pu", "2a", 0, 0, 0], ["Cl", "12d", 0.25, 0, 0.5], ["Cl", "12e", 0.2559, 0, 0]], "relaxed_in": "r²SCAN+rVV10", "starting_structure": "a calculated one from the Alexandria database"}, "ground_state": {"method": "r²SCAN+rVV10", "program": "dft", "energy_above_hull_meV_per_atom": 17, "magnetic_order": "ferromagnetic", "kind_of_order_is_decided_in_this_method": false}, "notes_on_the_results": {"notes": ["Spin–orbit coupling takes much of r²SCAN+rVV10's gap, so this spectrum, which lacks it, may be far from the real one.", "Every transition is moved up by 1.15 eV, which makes the least direct gap 1.74 eV, as in HSE06. That is also its band gap. The calculated cell is nearly 4 copies of a smaller one, whose bands it folds together, so the least direct gap here may be an indirect gap of that smaller cell.", "The transition across r²SCAN+rVV10's least direct gap, at Γ in this cell's folded zone, is weak: its Kane energy 2|p|²/m is 0.06 eV, as a mean over polarisations. Several states lie at each end, and the Kane energy is summed over those at one end. No transition at that point up to 3.0 eV higher has a mean Kane energy of 1 eV.", "The polarisations' onsets lie close together: their spread, from where one reaches 1 per μm to where all do, is 0.05 eV.", "Up to 9 eV, the mean ε₂, smoothed by 0.1 eV, has peaks of 0.59 at 2.1 eV, 0.55 at 2.8 eV, 0.33 at 3.9 eV and 4.6 at 8.8 eV.", "Light of 589 nm lies above the direct gap, so the index there is the real part of a complex one, which we haven't tested and which can change fast with the wavelength. The mean index doesn't rise from 656 nm to 486, where it is 1.82 and 1.71, so it has no Abbe number.", "Sunlight (AM1.5G) offers 21.4 mA/cm² above the band gap of 1.74 eV, of which a film 500 nm thick on a mirror, with no reflection at its front, absorbs 19.7. With only the radiative loss of a perfect absorber with that gap, a film's efficiency would be 26.1%. That is as uncertain as the absorption near the edge.", "The shift exceeds the gap that it corrects, so the strength of the absorption near the edge is uncertain. Where that absorption is strong, the index is uncertain too, even at long wavelengths. In a magnet one shift for all transitions is crude, and those within an ion's own shell, which colour many such crystals, are missing. Its magnetic order, with its orbitals, has less symmetry than the given structure, and so adds to any difference between polarisations. Domains, or warmth, would average that part out. With Pu, spin–orbit coupling could lower the edge by anything from almost nothing to about 1.2 eV, and no value from this spectrum is corrected for that. If p, d or f levels of Pu form a band edge, spin–orbit coupling mixes them, which can brighten a weak or forbidden transition, though not one that parity forbids. r²SCAN+rVV10 misplaces the f levels of Pu, so the transitions from or to them are unreliable.", "The order of its spins splits polarisations that the given structure makes alike, so the spread of the onsets is unsure, and the birefringence may owe something to that order.", "The remaining notes are on the crystal's structure and ground state.", "The ground state's moments on plutonium are the spins alone, without the orbital moments that spin–orbit coupling brings. The real moments on plutonium, and their order, may be quite different, or they may vanish.", "The magnetic order is undecided, since the lowest states are too close to rank with confidence.", "The gap depends on the order: in r²SCAN+rVV10 and on the same k-points, another state, with opposed spins and no net moment, has a gap that is 0.08 eV wider.", "A distortion to a lower symmetry shifts atoms by up to 0.02 Å, which is averaged out in the structure that is given."]}, "run_times": {"this_property": ["HSE06 single point with band energies (20 atoms, 3×3×3 k-mesh, bands at 4 k-points, spin-polarised): 12 min on 16 vCPUs (Intel Xeon).", "HSE06 single point with band energies (20 atoms, 3×3×3 k-mesh, bands at 4 k-points, spin-polarised): 7.2 min on 32 vCPUs (Intel Xeon).", "PBEsol+U single point, 2 runs (20 atoms, 4 k-points, spin-polarised): 14 to 31 s each on 4 vCPUs.", "PBEsol+U search for the lowest filling of the orbitals (20 atoms, 4 k-points, spin-polarised, light settings): 65 s on 4 vCPUs (Intel Xeon).", "r²SCAN+rVV10 single point with independent-particle optics, 2 runs (20 atoms, 4×4×4 k-mesh, spin-polarised): 1.7 min (1 k-point for the optics, 60 empty bands) and 45 min (138 empty bands, k·p interpolation between the k-points) on 16 vCPUs (Intel Xeon).", "Together these used 20 vCPU-hours."]}}